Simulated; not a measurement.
{"formula": "Eu(H2PO4)2", "space_group": "P1", "property": "Bader charges", "method": {"name": "r²SCAN+rVV10, with Bader's analysis of the density", "program": "our DFT code", "known_error": "In our tests on over 100 crystals, our DFT code's and VASP's mean charges of an element differed by 0.01 e in the median, and by about 0.3 e at most, in perchlorates, where our DFT code's match a calculation with all the electrons."}, "notes": ["Sites are numbered by element in the order of the structure's list, and are given only where an element's atoms differ by 0.05 e or more.", "A Bader charge is not an oxidation state: in a salt it's usually smaller, and in an alloy it also counts how the atoms share the space.", "Our own script averages the atoms' charges, and gives any maximum of the density on a bond between two like atoms of a non-metal or metalloid to those atoms.", "The remaining notes are on the crystal's structure and ground state.", "r²SCAN can make the volume of a compound of divalent Eu 5% too small.", "r²SCAN puts europium's filled 4f states too high, so the real gap may be much wider than r²SCAN's.", "r²SCAN+rVV10 can choose the wrong magnetic order, or give one to a crystal that really has none."], "caution": "The crystal's structure or ground state is in some doubt; see the notes after the results.", "structure": {"cell": {"a": 5.741, "b": 7.611, "c": 8.21, "alpha": 108.58, "beta": 109.41, "gamma": 94.49}, "sites": [["Eu", "1a", 0, 0, 0], ["Eu", "1a", 0.3605, 0.6058, 0.8332], ["H", "1a", 0.0382, 0.1703, 0.6465], ["H", "1a", 0.2023, 0.8248, 0.435], ["H", "1a", 0.3306, 0.4352, 0.1917], ["H", "1a", 0.4243, 0.2848, 0.4238], ["H", "1a", 0.6059, 0.9788, 0.4863], ["H", "1a", 0.6954, 0.3235, 0.9261], ["H", "1a", 0.7722, 0.6213, 0.3487], ["H", "1a", 0.9392, 0.3194, 0.4101], ["P", "1a", 0.0179, 0.5706, 0.1201], ["P", "1a", 0.3559, 0.0397, 0.7256], ["P", "1a", 0.6751, 0.0482, 0.2674], ["P", "1a", 0.6895, 0.5555, 0.5661], ["O", "1a", 0.0247, 0.6554, 0.3161], ["O", "1a", 0.1357, 0.7071, 0.0574], ["O", "1a", 0.1549, 0.3936, 0.1015], ["O", "1a", 0.2143, 0.2137, 0.7358], ["O", "1a", 0.2279, 0.8994, 0.7787], ["O", "1a", 0.338, 0.9507, 0.5208], ["O", "1a", 0.4385, 0.1279, 0.2402], ["O", "1a", 0.4517, 0.4056, 0.5301], ["O", "1a", 0.6177, 0.5894, 0.3758], ["O", "1a", 0.6298, 0.1308, 0.8481], ["O", "1a", 0.6718, 0.8787, 0.1099], ["O", "1a", 0.6916, 0.7252, 0.7232], ["O", "1a", 0.7398, 0.474, 0.9839], ["O", "1a", 0.7551, 0.0146, 0.4588], ["O", "1a", 0.9107, 0.1993, 0.3026], ["O", "1a", 0.9249, 0.4737, 0.5961]], "relaxed_in": "r²SCAN+rVV10", "starting_structure": "a guess, made by putting other elements into another crystal's structure, and relaxing or resizing it with learned potentials"}, "values": {"mean_charges_e": {"Eu": 1.69, "H": 0.67, "P": 3.87, "O": -1.51}, "charges_of_unlike_sites_e": {"O1": -1.52, "O2": -1.56, "O3": -1.45, "O4": -1.45, "O5": -1.56, "O6": -1.49, "O7": -1.55, "O8": -1.48, "O9": -1.47, "O10": -1.54, "O11": -1.56, "O12": -1.56, "O13": -1.51, "O14": -1.46, "O15": -1.48, "O16": -1.55}, "mean_basin_volumes_Å3": {"Eu": 18.2, "H": 1.4, "P": 2.8, "O": 15.9}}, "ground_state": {"method": "r²SCAN+rVV10", "program": "our DFT code", "energy_above_hull_meV_per_atom": 11, "magnetic_order": "ferromagnetic", "kind_of_order_is_decided_in_this_method": false}, "notes_on_the_results": {"notes": ["The remaining notes are on the crystal's structure and ground state.", "Going by its formulas, the lowest mixture of competing phases holds more trivalent Eu than the crystal does. r²SCAN binds that ion too weakly, and so puts the crystal too low against that mixture.", "The magnetic order is undecided, since the lowest states are too close to rank with confidence.", "The gap depends on the order: in r²SCAN+rVV10 and on the same k-points, another state, with opposed spins and no net moment, has a gap that is 0.07 eV wider."]}, "run_times": {"this_property": ["Our DFT code, r²SCAN+rVV10 single point with Bader charges (30 atoms, 128 k-points, spin-polarised): 3.5 min on 16 vCPUs (Intel Xeon)."]}}